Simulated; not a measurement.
{"formula": "Bi2Te3", "space_group": "R-3m", "property": "the gap and the moments in a hybrid functional", "method": {"name": "a hybrid functional, starting from the crystal as relaxed in r²SCAN+rVV10", "program": "dft", "settings": {"hybrid": "r2SCANh"}, "run_in": "r²SCANh", "as_run": ["The DFT code calculated the crystal as relaxed in r²SCAN+rVV10, with no atom moved, in r²SCANh, which has 10% exact exchange at every range, with the rest of exchange and correlation from r²SCAN."], "in_general": "Bands and any moments are made self-consistent in the hybrid from the ground state's magnetic order, with atoms held and without spin–orbit coupling. The less a crystal screens, the more exact exchange it needs. In our tests against 125 nonmagnetic solids' measured gaps, HSE06 was mostly nearer where PBE0 gave under 5 eV, which averaged 0.5 too wide. PBE0 was nearer above. Beyond 6.5 eV both fell short. The DFT code gives the levels and the moments, and our own scripts find the band edges among them.", "caveats": ["Spin–orbit coupling, which is left out, may narrow or close this gap. In our tests on 266 insulators with bismuth, pooled over methods from PBE and r²SCAN to hybrids and G₀W₀, it took 0.45 eV off the gap in the median, and up to 1.7."]}, "notes": ["The DFT code calculated the crystal as relaxed in r²SCAN+rVV10, with no atom moved, in r²SCANh, which has 10% exact exchange at every range, with the rest of exchange and correlation from r²SCAN."], "structure": {"cell": {"a": 4.393, "c": 31.47}, "sites": [["Bi", "6c", 0, 0, 0.3982], ["Te", "3a", 0, 0, 0], ["Te", "6c", 0, 0, 0.2141]], "relaxed_in": "r²SCAN+rVV10", "starting_structure": "a measured one from the Crystallography Open Database"}, "values": {"band_gap_by_r²SCANh_in_eV": 1.04}, "notes_on_the_results": {"notes": ["Band gap (r²SCANh): 1.04 eV, direct, at Γ. Spin–orbit coupling, which is left out, may narrow or close this gap. In our tests on 266 insulators with bismuth, pooled over methods from PBE and r²SCAN to hybrids and G₀W₀, it took 0.45 eV off the gap in the median, and up to 1.7. r²SCAN+rVV10's own gap is 0.70 eV, and direct."]}, "run_times": {"this_calculation": ["r²SCANh single point (5 atoms, 100 k-points): 60 s on 16 vCPUs (Intel Xeon).", "r²SCANh single point with band energies (5 atoms, 100 k-points, bands at 6 k-points): 68 s on 16 vCPUs (Intel Xeon).", "Together these used 34 vCPU-minutes."]}}